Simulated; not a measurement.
{"material": "amorphous SiO₂/largely crystalline HfO₂ with an oxide layer of 75% Ge and 25% Ti", "family": "dipole layers between amorphous silica and largely crystalline hafnia", "design": {"dopant": "Ge", "codopant": "Ti", "share": 25}, "added_cations_1e14_per_cm2": {"Ge": 5.44, "Ti": 1.81}, "method": "Learned potentials made this structure. NEP89 quenched the two films, and PET-MAD relaxed them, and then, with every mass set to 25 u, melted the middle of the stack at 5000 K, held it at 3200 K for 4.5 ps, cooled it to 1400 K in 9 ps and then to 100 K, and relaxed it. r²SCAN at 500 eV (PAW, Γ point, dipole correction) then relaxed it for up to 12 steps, towards 0.12 eV/Å. Atoms tagged 0 stayed where the potentials put them, and those tagged 2 moved as one body. The undoped stacks' and crystalline oxides' values were calculated beforehand in the DFT code, with the same PAW files. A threshold shift is the vacuum step of a blank, which is the same stack with a layer of HfO₂, less this stack's.", "check_against_measurements": "This method missed its check: for six elements, differences between mean shifts were 0.32 V off, where 0.25 was allowed and predicting no change gives 0.44. That supports a large change's direction, and not its size. The other quantities are unchecked. No measured shift was compared for Ge. Measured with Ti alone, in other stacks: about +0.25 V for 1 nm of its oxide (Maeng et al., Applied Physics Letters 96, 082905, 2010).", "limits": "There is no silicon channel, gate metal or fixed charge, and the layer was put at the interface by hand. The potentials have no explicit long-range electrostatics. PET-MAD's energies favour large dipoles more than r²SCAN's do, so it probably exaggerates differences between layers. The slab's free faces can set its gap. The melt's height is fixed by an assumed volume for each oxide, which the added thickness mostly repeats.", "note": "This is one small glass. Its step scatters from glass to glass by 0.6 to 1.2 V, depending on the layer, so only the mean of many is a prediction. A state's shares are as the DFT code divides it among the atoms, and another division would give other shares.", "zero_of_the_shifts": "The blank only adds HfO₂ to HfO₂, which should shift nothing, yet its vacuum step lies 0.26 ± 0.05 V from that of the stack with no layer, for an unknown cause. So the zero of these shifts is unsure by about that much, and those from the blank were mostly more negative than the measured ones. This layer's mean shift is negative from the blank and positive from the stack with no layer, so the calculation doesn't show which way it moves a threshold.", "threshold_shift_of_all_cells_V": {"mean": -0.03, "standard_error": 0.064, "cells": 124, "mean_from_the_stack_with_no_layer": 0.237}, "r2SCAN": {"vacuum_step_hafnia_less_silica_eV": -1.916, "slab_gap_eV": 3.166, "highest_filled_state_shares": {"Si": 0.03, "O": 0.94, "Hf": 0.0, "Ge": 0.01, "Ti": 0.03}, "lowest_empty_state_shares": {"Si": 0.0, "O": 0.19, "Hf": 0.03, "Ge": 0.0, "Ti": 0.77}, "threshold_shift_V": 0.675, "largest_force_left_eV_per_angstrom": 0.094, "dopants": {"Ge": {"effective_coordination_number": 4.11, "oxygen_bond_angstrom": 1.765, "share_of_its_oxygens_on_Si": 0.52, "share_of_its_oxygens_on_Hf": 0.39}, "Ti": {"effective_coordination_number": 4.31, "oxygen_bond_angstrom": 1.856, "share_of_its_oxygens_on_Si": 0.2, "share_of_its_oxygens_on_Hf": 0.6}}, "Si_O_Si_bridges": 39, "oxygens_on_one_Si": 18, "O_O_bonds": 0}, "structure_from_the_learned_potentials": {"cell_angstrom": [10.5, 10.5, 29.0], "elements": "Si Si O O O O Si Si O Si Si Si O O Si O O O O O Si Si Si O Si Si O O Si Si O Si O O O O O Si Si O O O O O O O O O O O Si O Si O O O Si O O O Si O O O O O O O O Si Si O O O O O Hf Hf Hf O O O Hf O O O O O Hf O Hf O Hf O O O O Hf O O Hf O Hf Hf Hf O O Hf Hf O Hf O O O O O Hf O O O O O Hf Hf Hf O Hf O Hf O O O O O O Hf O O O O O Hf O Hf O Ge O O O O O O O O Ge O Ge O O Ti Ti O Ge Ge O O O Ge", "tags": "111011101000100000101010100111110001000011100110010010100101111001100101112111111212122221212121122212221112112222121112212121122211112222221121111111111111111111111111", "positions_angstrom": [[8.769, 9.271, 16.044], [8.198, 1.015, 9.144], [1.816, 5.636, 9.453], [2.651, 1.291, 7.156], [4.098, 10.244, 12.563], [8.145, 7.152, 12.373], [3.239, 0.861, 11.759], [8.625, 1.405, 6.047], [4.484, 4.89, 13.372], [2.862, 2.906, 7.087], [1.826, 6.92, 8.44], [10.411, 3.842, 5.997], [3.615, 4.659, 10.983], [6.499, 3.457, 7.32], [7.624, 4.631, 7.364], [4.256, 3.054, 6.165], [7.015, 5.874, 6.54], [8.949, 10.359, 5.624], [5.84, 8.368, 12.374], [7.37, 8.236, 5.498], [9.625, 10.454, 11.521], [3.783, 0.12, 7.194], [2.498, 4.22, 9.926], [3.461, 9.398, 6.163], [7.359, 8.407, 11.751], [7.291, 8.768, 8.705], [8.755, 1.414, 7.69], [4.108, 6.037, 15.893], [0.919, 2.468, 12.098], [7.686, 4.015, 10.287], [10.094, 1.448, 12.157], [4.255, 8.668, 12.125], [2.096, 7.242, 5.293], [6.136, 8.044, 7.815], [7.091, 1.838, 5.561], [0.629, 2.335, 15.412], [9.135, 4.276, 6.91], [0.604, 6.722, 5.781], [6.324, 7.329, 6.351], [3.176, 3.6, 8.545], [3.985, 2.154, 11.223], [0.303, 9.388, 11.867], [7.828, 2.403, 9.927], [7.843, 4.937, 8.928], [9.776, 2.42, 5.415], [7.386, 8.103, 10.156], [1.663, 8.319, 9.276], [1.421, 3.504, 6.58], [3.222, 7.095, 7.616], [6.054, 4.132, 18.232], [3.409, 7.758, 6.138], [8.639, 8.682, 7.746], [5.134, 5.349, 14.791], [4.869, 7.239, 5.629], [4.018, 8.421, 10.549], [10.0, 7.893, 5.516], [8.78, 8.806, 6.097], [2.381, 0.035, 10.641], [7.026, 10.352, 8.952], [6.277, 4.247, 11.02], [1.644, 3.534, 14.76], [2.935, 7.889, 12.745], [1.382, 3.158, 10.688], [5.224, 0.85, 6.969], [3.758, 9.966, 8.655], [0.976, 3.622, 13.253], [1.976, 1.313, 12.776], [0.204, 5.249, 5.16], [0.657, 6.54, 7.398], [2.89, 9.272, 9.763], [5.748, 2.313, 6.448], [9.413, 0.278, 9.954], [8.572, 2.634, 16.876], [6.09, 5.933, 20.212], [7.919, 2.482, 23.834], [7.222, 9.632, 16.634], [2.655, 5.778, 17.15], [4.696, 4.336, 19.634], [4.916, 7.747, 19.726], [9.466, 8.851, 17.46], [3.088, 0.953, 18.34], [2.669, 5.987, 23.828], [0.011, 7.791, 19.448], [10.361, 2.485, 23.777], [8.645, 7.111, 19.171], [7.921, 5.981, 23.829], [2.663, 9.486, 23.832], [10.315, 7.738, 21.82], [9.066, 7.734, 23.407], [8.114, 5.876, 16.577], [6.479, 9.482, 22.307], [0.505, 1.232, 17.993], [9.067, 0.731, 23.409], [0.705, 5.96, 20.096], [7.592, 4.228, 22.018], [9.092, 5.378, 14.033], [9.535, 0.013, 15.343], [3.813, 0.733, 23.407], [5.065, 0.732, 21.823], [7.594, 0.73, 22.021], [9.995, 0.639, 19.724], [5.066, 7.731, 21.82], [3.813, 7.735, 23.404], [3.815, 4.234, 23.409], [7.759, 9.085, 18.783], [6.251, 9.526, 20.164], [4.321, 9.272, 17.043], [1.23, 5.987, 22.301], [0.875, 0.1, 14.643], [3.809, 6.188, 19.03], [6.479, 5.981, 22.306], [7.593, 7.733, 22.019], [5.065, 4.232, 21.824], [10.316, 0.733, 21.821], [1.105, 9.567, 19.7], [10.362, 5.986, 23.774], [10.201, 4.151, 19.768], [0.592, 3.743, 17.945], [6.16, 2.394, 20.213], [2.343, 7.737, 22.013], [2.344, 0.736, 22.016], [8.448, 4.449, 19.0], [6.478, 2.479, 22.307], [7.497, 2.511, 18.64], [1.227, 9.486, 22.302], [9.195, 9.321, 20.165], [4.695, 0.792, 19.744], [10.357, 9.486, 23.777], [1.23, 2.485, 22.304], [2.668, 2.486, 23.833], [9.042, 2.419, 20.034], [1.668, 7.54, 17.851], [6.261, 7.699, 18.258], [1.613, 4.863, 15.655], [5.104, 9.482, 23.775], [9.066, 4.23, 23.405], [5.11, 2.482, 23.781], [5.112, 5.986, 23.78], [7.914, 9.482, 23.84], [2.344, 4.235, 22.018], [3.632, 2.578, 20.048], [7.25, 5.87, 18.301], [10.316, 4.231, 21.819], [2.466, 9.5, 17.901], [3.744, 9.382, 19.648], [4.824, 3.743, 11.912], [1.898, 10.293, 16.17], [8.938, 4.534, 11.265], [5.585, 2.563, 13.075], [5.805, 1.028, 18.038], [8.26, 0.574, 18.661], [3.082, 2.789, 14.788], [1.054, 2.516, 20.201], [8.195, 9.808, 12.051], [8.028, 6.431, 14.958], [6.341, 6.395, 14.521], [10.256, 2.47, 16.95], [0.429, 6.54, 12.142], [8.58, 8.099, 14.955], [4.922, 2.526, 14.698], [2.22, 2.502, 18.719], [3.15, 3.996, 18.072], [9.31, 5.848, 12.359], [5.584, 10.395, 16.666], [5.372, 0.854, 15.274], [0.911, 8.662, 14.297], [5.661, 3.964, 15.513], [1.15, 8.029, 12.712]]}, "structure_after_r2SCAN": {"cell_angstrom": [10.5, 10.5, 29.0], "elements": "Si Si O O O O Si Si O Si Si Si O O Si O O O O O Si Si Si O Si Si O O Si Si O Si O O O O O Si Si O O O O O O O O O O O Si O Si O O O Si O O O Si O O O O O O O O Si Si O O O O O Hf Hf Hf O O O Hf O O O O O Hf O Hf O Hf O O O O Hf O O Hf O Hf Hf Hf O O Hf Hf O Hf O O O O O Hf O O O O O Hf Hf Hf O Hf O Hf O O O O O O Hf O O O O O Hf O Hf O Ge O O O O O O O O Ge O Ge O O Ti Ti O Ge Ge O O O Ge", "tags": "111011101000100000101010100111110001000011100110010010100101111001100101112111111212122221212121122212221112112222121112212121122211112222221121111111111111111111111111", "positions_angstrom": [[9.065, 9.008, 16.092], [8.215, 0.997, 9.146], [1.854, 5.633, 9.461], [2.651, 1.291, 7.156], [4.157, 10.155, 12.605], [8.231, 7.105, 12.351], [3.316, 0.789, 11.806], [8.625, 1.405, 6.047], [4.598, 4.813, 13.401], [2.862, 2.906, 7.087], [1.826, 6.92, 8.44], [10.411, 3.842, 5.997], [3.675, 4.594, 10.995], [6.499, 3.457, 7.32], [7.624, 4.631, 7.364], [4.256, 3.054, 6.165], [7.015, 5.874, 6.54], [8.949, 10.359, 5.624], [5.915, 8.299, 12.374], [7.37, 8.236, 5.498], [9.682, 10.404, 11.51], [3.783, 0.12, 7.194], [2.531, 4.214, 9.944], [3.461, 9.398, 6.163], [7.43, 8.36, 11.747], [7.291, 8.768, 8.705], [8.755, 1.414, 7.69], [4.293, 5.823, 15.984], [1.0, 2.387, 12.13], [7.717, 3.992, 10.272], [10.171, 1.392, 12.13], [4.335, 8.593, 12.102], [2.096, 7.242, 5.293], [6.136, 8.044, 7.815], [7.091, 1.838, 5.561], [0.91, 2.081, 15.463], [9.135, 4.276, 6.91], [0.604, 6.722, 5.781], [6.324, 7.329, 6.351], [3.176, 3.6, 8.545], [4.057, 2.096, 11.303], [0.35, 9.311, 11.818], [7.846, 2.385, 9.917], [7.843, 4.937, 8.928], [9.776, 2.42, 5.415], [7.424, 8.088, 10.147], [1.697, 8.299, 9.31], [1.421, 3.504, 6.58], [3.222, 7.095, 7.616], [6.397, 3.752, 18.291], [3.409, 7.758, 6.138], [8.639, 8.682, 7.746], [5.291, 5.202, 14.816], [4.869, 7.239, 5.629], [4.121, 8.426, 10.512], [10.0, 7.893, 5.516], [8.78, 8.806, 6.097], [2.454, -0.014, 10.681], [7.026, 10.352, 8.952], [6.335, 4.222, 11.052], [1.878, 3.311, 14.791], [3.003, 7.788, 12.648], [1.442, 3.134, 10.738], [5.224, 0.85, 6.969], [3.758, 9.966, 8.655], [1.128, 3.485, 13.337], [2.04, 1.203, 12.808], [0.204, 5.249, 5.16], [0.657, 6.54, 7.398], [2.94, 9.243, 9.771], [5.748, 2.313, 6.448], [9.424, 0.243, 9.949], [8.907, 2.33, 16.976], [6.443, 5.547, 20.274], [8.267, 2.094, 23.91], [7.522, 9.343, 16.706], [2.914, 5.424, 17.269], [5.054, 3.941, 19.698], [5.261, 7.353, 19.803], [9.774, 8.532, 17.478], [3.428, 0.585, 18.403], [3.017, 5.599, 23.904], [0.362, 7.434, 19.5], [10.708, 2.097, 23.853], [9.004, 6.761, 19.167], [8.269, 5.593, 23.906], [3.01, 9.098, 23.908], [10.662, 7.35, 21.897], [9.413, 7.346, 23.483], [8.317, 5.586, 16.563], [6.826, 9.094, 22.383], [0.836, 0.926, 18.055], [9.414, 0.343, 23.485], [1.046, 5.594, 20.164], [7.939, 3.841, 22.094], [9.168, 5.222, 13.945], [9.813, -0.208, 15.446], [4.16, 0.346, 23.483], [5.412, 0.344, 21.899], [7.942, 0.342, 22.097], [10.35, 0.274, 19.787], [5.413, 7.344, 21.896], [4.16, 7.347, 23.48], [4.163, 3.846, 23.485], [8.094, 8.725, 18.831], [6.6, 9.143, 20.248], [4.628, 9.023, 16.986], [1.577, 5.599, 22.377], [1.13, -0.087, 14.699], [4.135, 5.804, 19.128], [6.827, 5.593, 22.382], [7.94, 7.346, 22.095], [5.412, 3.845, 21.9], [10.664, 0.346, 21.898], [1.451, 9.23, 19.721], [10.709, 5.598, 23.85], [10.544, 3.792, 19.85], [0.95, 3.432, 18.029], [6.492, 2.023, 20.289], [2.69, 7.35, 22.089], [2.692, 0.349, 22.092], [8.801, 4.108, 19.07], [6.826, 2.092, 22.383], [7.853, 2.149, 18.733], [1.574, 9.099, 22.378], [9.551, 8.946, 20.211], [5.034, 0.4, 19.812], [10.704, 9.099, 23.853], [1.577, 2.098, 22.38], [3.015, 2.098, 23.909], [9.394, 2.062, 20.113], [1.977, 7.197, 17.931], [6.585, 7.335, 18.323], [1.853, 4.582, 15.762], [5.451, 9.094, 23.851], [9.414, 3.843, 23.481], [5.457, 2.094, 23.857], [5.459, 5.598, 23.856], [8.262, 9.095, 23.916], [2.691, 3.848, 22.094], [3.973, 2.19, 20.131], [7.594, 5.504, 18.341], [10.663, 3.844, 21.895], [2.806, 9.164, 17.892], [4.111, 8.983, 19.628], [4.894, 3.692, 11.942], [2.163, 9.983, 16.195], [8.999, 4.492, 11.203], [5.734, 2.479, 13.063], [6.134, 0.678, 18.12], [8.612, 0.218, 18.747], [3.323, 2.577, 14.766], [1.398, 2.148, 20.281], [8.262, 9.757, 12.067], [8.182, 6.238, 14.977], [6.485, 6.28, 14.587], [10.591, 2.175, 17.031], [0.497, 6.448, 12.085], [8.827, 7.868, 14.98], [5.179, 2.33, 14.709], [2.578, 2.142, 18.801], [3.516, 3.615, 18.137], [9.371, 5.788, 12.303], [5.91, 10.139, 16.672], [5.743, 0.688, 15.335], [1.048, 8.52, 14.231], [5.859, 3.816, 15.495], [1.22, 7.943, 12.623]]}, "run_times": ["melt and quench of 2 cells with the learned potential PET-MAD, 64 runs (168 atoms): 2,478 to 6,967 s each on 4 vCPUs (AMD EPYC, Intel Xeon).", "r²SCAN relaxation, 127 runs (168 atoms): 91 to 1,007 s each on 16 vCPUs (AMD EPYC, Intel Xeon).", "HSE06 single point, 4 runs (168 atoms): 656 to 1,028 s each on 16 vCPUs (AMD EPYC, Intel Xeon)."]}